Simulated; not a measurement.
{"formula": "La2Mg4NiAu", "space_group": "Amm2", "property": "electric field gradients and quadrupole couplings", "method": {"name": "r²SCAN", "program": "our DFT code", "known_error": "These runs use's own PAW data, which differ from the ground state's."}, "notes": ["The gradients are for atoms at rest. Vzz is the tensor's principal value of largest size. A coupling is the size of eQVzz/h, for the isotope's tabulated quadrupole moment Q (Stone, IAEA, INDC(NDS)-0833, 2021). A site's number counts its element's sites in the structure's order.", "Spin–orbit coupling is left out, which can move the gradients at and beside Au. In our tests it moved some heavy elements' by next to nothing, and Bi's in Bi₂Se₃ by over half."], "caution": "Some of these results are doubtful; see the notes after them.", "values": {"sites": {"La1": {"Vzz_1e21_V_per_m2": -6.21, "asymmetry": 0.09, "isotope": "139La", "quadrupole_coupling_size_MHz": 30.9, "highest_NQR_line_MHz": 6.63}, "La2": {"Vzz_1e21_V_per_m2": 6.87, "asymmetry": 0.36, "isotope": "139La", "quadrupole_coupling_size_MHz": 34.2, "highest_NQR_line_MHz": 7.23}, "Mg1": {"Vzz_1e21_V_per_m2": 0.8, "asymmetry": 0.5, "isotope": "25Mg", "quadrupole_coupling_size_MHz": 3.86, "highest_NQR_line_MHz": 1.11}, "Mg2": {"Vzz_1e21_V_per_m2": -0.64, "asymmetry": 0.24, "isotope": "25Mg", "quadrupole_coupling_size_MHz": 3.07, "highest_NQR_line_MHz": 0.911}, "Ni": {"Vzz_1e21_V_per_m2": 7.86, "asymmetry": 0.05, "isotope": "61Ni", "quadrupole_coupling_size_MHz": 30.8, "highest_NQR_line_MHz": 15.4}, "Au": {"Vzz_1e21_V_per_m2": 33.4, "asymmetry": 0.2, "Vzz_axis": "along c (towards a neighbouring La)", "isotope": "197Au", "quadrupole_coupling_size_MHz": 442, "highest_NQR_line_MHz": 222}}}, "structure": {"cell": {"a": 8.17, "b": 4.484, "c": 10.316}, "sites": [["La", "2a", 0, 0, 0], ["La", "2b", 0.5, 0, 0.1073], ["Mg", "4c", 0.187, 0, 0.7054], ["Mg", "4c", 0.2953, 0, 0.3927], ["Ni", "2a", 0, 0, 0.2627], ["Au", "2b", 0.5, 0, 0.8191]], "relaxed_in": "r²SCAN", "starting_structure": "a calculated one from the Open Quantum Materials Database"}, "ground_state": {"method": "r²SCAN", "program": "our DFT code", "energy_above_hull_meV_per_atom": 5, "magnetic_order": "none"}, "notes_on_the_results": {"notes": ["By Löwdin's projections in our DFT code, Au's d orbitals hold 9.68 electrons, and dxy + dx²−y² − (dxz + dyz)/2 − dz² is +0.05, with z along the axis of Vzz. These counts move charge from anions to cations, so they compare only between sites with like neighbours, and to about 0.03 electron. A positive imbalance makes Vzz more positive, but uneven p orbitals, which aren't counted, often outweigh it.", "The gradient at Au is less sure than the known error says. Those of linear gold(I) were 11 to 38% too small, and those of square-planar gold(III) up to 1.9 mm/s off, most of all where the measured one is near zero.", "The gradient at Ni is less sure than the known error says. In our repeats of gradients over 0.3 × 10²¹ V/m² that passed our other checks, our DFT code's and VASP's sizes differed by over a quarter at 17 of 48 sites of Ni, against 4% of the sites of most other elements.", "At La1, La2, Mg1, Mg2 and Ni, a coarser mesh of k-points may change the gradient by up to a quarter, or by 0.04 × 10²¹ V/m² where it is small."]}, "run_times": {"this_property": ["Our DFT code, r²SCAN single point with electric field gradients (8 atoms, 2,160 k-points): 5.2 min on 4 vCPUs (Intel Xeon).", "Our DFT code, r²SCAN single point with electric field gradients on a coarser k-mesh as a check (8 atoms, 1,024 k-points): 65 s on 4 vCPUs (Intel Xeon).", "Our DFT code, r²SCAN single point (8 atoms, 480 k-points): 51 s on 4 vCPUs (AMD EPYC).", "Together these used 28 vCPU-minutes."]}}